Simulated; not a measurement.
{"subject": "Diffusion of one O adatom on Ir(100)", "series": ["Adatoms on Ir(100), in which the adatom changes", "O adatoms on metals' fcc (100) faces, in which the substrate's metal changes"], "substrate": "The cell has Ir₈₀ and one adatom, in 10.84 × 10.84 Å at 90°, and is 23.2 Å high. It was cut from the fcc crystal (a = 3.834 Å in r²SCAN+rVV10), with close-packed rows along x, and its lowest 32 atoms are held. The clean slab was relaxed in each semilocal method, also from one random shake, which found nothing lower by over 0.02 eV. No other reconstruction was tried, whatever the real face does.", "method": {"r²SCAN+rVV10": "Plane-wave PAW in the DFT code, with a cutoff of 570 eV (the middle of a smooth one), 3 × 3 k-points centred on Γ, Gaussian smearing of 0.15 eV extrapolated to zero, and a dipole correction. Sites and saddles were run without spin, unless a test of each found a lower magnetic state. Each site and saddle is converged to 0.03 eV/Å on DFT's own forces, and each saddle's DFT curvature along its path is negative or nearly zero, unless a doubt says otherwise. Forces had an SCF tolerance of 1e-6 eV an atom, which is looser than the default. Each energy had the default, and the program's search for lower electronic states.", "PBEsol": "Converged in the same way at its own lattice constant (-0.1%), with a cutoff of 510 eV. Its points began at r²SCAN+rVV10's, and it had no search of its own for other sites or paths.", "RPBE": "Converged in the same way at its own lattice constant (+1.4%), with a cutoff of 510 eV. Its points began at r²SCAN+rVV10's, and it had no search of its own for other sites or paths.", "search": "The learned potential PET-MAD-S v1.6.0 and then PET-OMAD-S v1.0.0, corrected to this case's 9 r²SCAN+rVV10 points, proposed the structures. From 5 unlike places it found 3 sites and traced 3 paths between sites. Exchange with the surface's atoms isn't covered. Every energy here is DFT's, but which sites a saddle joins, and the stability of each point in other directions, rest on that corrected potential.", "left_out": "The energies have no zero-point or thermal part, and no spin–orbit coupling. The cell is neutral, and the surface has no defects but those named."}, "known_errors": ["Against 87 measured barriers on flat faces, mostly of metals, r²SCAN+rVV10's median error is 26% (0.08 eV), more often too high than too low, which misses our mark of 20%. Between cases that share an adatom or a substrate and differ by over 0.1 eV, it has the right order in 169 of 186 pairs, with a mean error of 47% of the mean difference. The measurements have errors too, and those of different laboratories sometimes differ severalfold. On the 67 that all three have, the median errors are 25% in r²SCAN+rVV10, 26% in PBEsol and 19% in RPBE.", "Against 26 measured adsorption energies of metal atoms, nearly all on metals, r²SCAN+rVV10's median error is 26% (0.53 eV; always guessing the measured median gives 15%), and it binds too strongly in 21. That misses our mark of 10%.", "A harder search from other starts, begun on another potential, was made for 24 random cases of this sort. It changed none of 31 barriers by over 0.03 eV, and 2 more had a value in only one of the searches. Rearranged structures are only met by chance, and it met one over 0.1 eV below the usual search's lowest in 1 of those cases. In one its lowest site was 1.6 eV (20%) higher.", "In 15 random cases on flat metals, two more layers with a finer k-mesh and more vacuum changed barriers by a mean of 0.01 eV (2% of their mean size) and at most 0.03 eV, and adsorption energies by a mean of 0.04 eV (1% or less of their mean size) and at most 0.14 eV. In 1 case the larger cell gave no barrier. In one more the two cells' lowest sites were unlike structures, 2.8 eV apart.", "In 11 random cases on flat metals, a wider cell changed barriers by a mean of 0.01 eV (3% of their mean size) and at most 0.07 eV, and adsorption energies by a mean of 0.04 eV (1% of their mean size) and at most 0.11 eV. In one more the two cells' lowest sites were unlike structures, 1.1 eV apart."], "meanings": "An adsorption energy is from the clean slab and the free atom, and is negative where the atom binds. A barrier for hopping is the highest saddle on the lowest route that was found from the adatom's lowest site to a copy of it, less that site's energy. A structure counts as rearranged, and not as a site, if an atom of the slab has left its place, or if the adatom lies over 2 Å below where it would touch the slab from above (by covalent radii).", "energies_eV": {"barrier for hopping, in the easiest direction": {"r²SCAN+rVV10": 0.31, "PBEsol": 0.316, "RPBE": 0.406}, "adsorption energy": {"r²SCAN+rVV10": -4.965, "PBEsol": -5.513, "RPBE": -4.607}}, "agreement_between_methods": ["The barrier for hopping spans 0.096 eV among these 3 methods, or 28% of their mean size.", "The adsorption energy spans 0.906 eV among these 3 methods, or 18% of their mean size.", "They agree on the sign of each energy that more than one of them gives."], "rates_per_second": {"about": "At 25, 100, 250 and 400 °C, for crossing one copy of that saddle from the site that its barrier counts from, by transition-state theory with no tunnelling or recrossing. Every method takes r²SCAN+rVV10's prefactors, which treat the adatom alone, on a held slab, as a quantum harmonic oscillator. The prefactors haven't been checked against measurements, and an error of 0.1 eV in a barrier changes a rate 49-fold at 25 °C and 5.6-fold at 400 °C.", "hopping, in the easiest direction": {"prefactor": "1.2e13, 1.1e13, 1.1e13, 1.0e13 (from vibrations of 4.8, 13.6 and 16.3 THz at the site, and 7.4 and 14.5 THz across the saddle)", "r²SCAN+rVV10": "7.0e7, 7.4e8, 1.1e10, 4.9e10", "PBEsol": "5.5e7, 6.1e8, 9.6e9, 4.4e10", "RPBE": "1.7e6, 3.7e7, 1.3e9, 9.4e9", "fastest_over_slowest": "42, 20, 8.4, 5.2"}}, "routes_in_r²SCAN+rVV10": {"barrier for hopping, in the easiest direction": "Routes of this height span the whole plane. On the corrected potential one of them has 2 moves, of 1.9 and 1.9 Å, and advances by (-2.7, 0.0) Å."}, "sites_and_saddles_in_r²SCAN+rVV10": {"lowest site": {"place": "a bridge", "nearest_neighbours_A": "2 Ir at 1.91", "height_over_the_clean_slab's_outermost_atom_A": 1.36, "most_displaced_atom_of_the_slab": "Ir, by 0.15 Å", "adatom's_Bader_charge_e": -0.78, "adatom's_Hirshfeld_moment_muB": 0.0, "change_in_the_work_function_eV": 0.07, "atoms_around_the_adatom_A": "O 0.00 0.00 0.00; Ir 0.00 -1.45 -1.25; Ir 0.00 1.45 -1.25; Ir -2.75 -1.36 -1.37; Ir -2.75 1.36 -1.37; Ir 2.75 -1.36 -1.37; Ir 2.75 1.36 -1.37; Ir -1.36 0.00 -3.15; Ir 1.36 0.00 -3.15"}, "saddle of the hop": {"energy_over_the_lowest_site_eV": 0.31, "place": "0.3 Å from a fourfold hollow", "nearest_neighbours_A": "1 Ir at 1.98, 1 Ir at 2.14, 1 Ir at 2.28", "height_over_the_clean_slab's_outermost_atom_A": 1.17, "most_displaced_atom_of_the_slab": "Ir, by 0.09 Å", "adatom's_Bader_charge_e": -0.83, "adatom's_Hirshfeld_moment_muB": 0.0, "change_in_the_work_function_eV": 0.02, "adatom's_rough_share_of_the_motion_along_the_path": 0.88, "atoms_around_the_adatom_A": "O 0.00 0.00 0.00; Ir 1.10 1.21 -1.12; Ir 1.01 -1.52 -1.11; Ir -1.63 1.13 -1.13; Ir -1.70 -1.59 -1.18; Ir -0.30 -0.19 -3.01; Ir 2.43 -0.17 -2.99; Ir -0.27 2.53 -2.99; Ir 3.79 1.18 -1.18; Ir -0.28 -2.90 -2.98"}}, "clean_surface": {"work_function_eV": {"r²SCAN+rVV10": 5.73, "PBEsol": 5.68, "RPBE": 5.4}, "top_layer's_d_band_centre_from_the_Fermi_level_eV": {"r²SCAN+rVV10": {"Ir": -2.19}}}, "free_atom": {"moment_muB": {"r²SCAN+rVV10": 2.0, "PBEsol": 2.0, "RPBE": 2.0}}, "run_times": ["r²SCAN+rVV10 relaxation of a bulk metal in the DFT code (1 atoms): 12 s on 8 vCPUs (AMD EPYC).", "r²SCAN+rVV10 relaxation of a clean slab (80 atoms): 676 s on 16 vCPUs (AMD EPYC).", "search for sites and paths on the learned potential PET-MAD-S v1.6.0 (81 atoms): 89 s on 8 vCPUs (AMD EPYC).", "r²SCAN+rVV10 single points that steer the search in the DFT code (81 atoms): 16 s on one H100.", "search for sites and paths on the learned potential PET-OMAD-S v1.0.0, corrected to the DFT points so far, 2 runs (81 atoms): 81 to 115 s each on 8 vCPUs (AMD EPYC, Intel Xeon).", "r²SCAN+rVV10 points that settle a minimum, and its search for lower states, in the DFT code (81 atoms): 52 s on one H100.", "r²SCAN+rVV10 points that settle a saddle, and its search for lower states, in the DFT code (81 atoms): 68 s on one H100.", "r²SCAN+rVV10 single point of a clean slab, with the search for lower states, in the DFT code (80 atoms): 773 s on 16 vCPUs (AMD EPYC).", "r²SCAN+rVV10 states of a free atom in the DFT code (1 atoms): 51 s on 8 vCPUs (AMD EPYC).", "r²SCAN+rVV10 single points for the adatom's vibrations in the DFT code, 2 runs (81 atoms): 27 to 31 s each on one H100.", "PBEsol relaxation of a bulk metal in the DFT code (1 atoms): 8 s on 8 vCPUs (AMD EPYC).", "PBEsol relaxation of a clean slab, 2 runs (80 atoms): 42 to 250 s each on 16 vCPUs (AMD EPYC).", "PBEsol single point of a clean slab, with the search for lower states, in the DFT code (80 atoms): 619 s on 16 vCPUs (Intel Xeon 6975P-C).", "PBEsol states of a free atom in the DFT code (1 atoms): 16 s on 8 vCPUs (AMD EPYC).", "PBEsol points that settle a minimum, and its search for lower states, in the DFT code (81 atoms): 31 s on one H100.", "PBEsol points that settle a saddle, and its search for lower states, in the DFT code (81 atoms): 37 s on one H100.", "RPBE relaxation of a bulk metal in the DFT code (1 atoms): 9 s on 8 vCPUs (AMD EPYC).", "RPBE relaxation of a clean slab, 2 runs (80 atoms): 30 to 284 s each on 16 vCPUs (AMD EPYC).", "RPBE single point of a clean slab, with the search for lower states, in the DFT code (80 atoms): 681 s on 16 vCPUs (Intel Xeon 6975P-C).", "RPBE states of a free atom in the DFT code (1 atoms): 16 s on 8 vCPUs (AMD EPYC).", "RPBE points that settle a minimum, and its search for lower states, in the DFT code (81 atoms): 31 s on one H100.", "RPBE points that settle a saddle, and its search for lower states, in the DFT code (81 atoms): 38 s on one H100."]}